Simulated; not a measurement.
{"material": "amorphous SiO₂/largely crystalline HfO₂ with an oxide layer of Zr", "family": "dipole layers between amorphous silica and largely crystalline hafnia", "design": {"dopant": "Zr", "codopant": null, "share": 50}, "added_cations_1e14_per_cm2": {"Zr": 7.26}, "method": "Learned potentials made this structure. NEP89 quenched the two films, and PET-MAD relaxed them, and then, with every mass set to 25 u, melted the middle of the stack at 5000 K, held it at 3200 K for 4.5 ps, cooled it to 1400 K in 9 ps and then to 100 K, and relaxed it. r²SCAN at 500 eV (PAW, Γ point, dipole correction) then relaxed it for up to 12 steps, towards 0.12 eV/Å. Atoms tagged 0 stayed where the potentials put them, and those tagged 2 moved as one body. The undoped stacks' and crystalline oxides' values were calculated beforehand in the DFT code, with the same PAW files. A threshold shift is the vacuum step of a blank, which is the same stack with a layer of HfO₂, less this stack's.", "check_against_measurements": "This method missed its check: for six elements, differences between mean shifts were 0.32 V off, where 0.25 was allowed and predicting no change gives 0.44. That supports a large change's direction, and not its size. The other quantities are unchecked. No measured shift was compared for Zr.", "limits": "There is no silicon channel, gate metal or fixed charge, and the layer was put at the interface by hand. The potentials have no explicit long-range electrostatics. PET-MAD's energies favour large dipoles more than r²SCAN's do, so it probably exaggerates differences between layers. The slab's free faces can set its gap. The melt's height is fixed by an assumed volume for each oxide, which the added thickness mostly repeats.", "note": "This is one small glass. Its step scatters from glass to glass by 0.6 to 1.2 V, depending on the layer, so only the mean of many is a prediction. A state's shares are as the DFT code divides it among the atoms, and another division would give other shares.", "zero_of_the_shifts": "The blank only adds HfO₂ to HfO₂, which should shift nothing, yet its vacuum step lies 0.26 ± 0.05 V from that of the stack with no layer, for an unknown cause. So the zero of these shifts is unsure by about that much, and those from the blank were mostly more negative than the measured ones. This layer's mean shift is negative from the blank and positive from the stack with no layer, so the calculation doesn't show which way it moves a threshold.", "threshold_shift_of_all_cells_V": {"mean": -0.075, "standard_error": 0.065, "cells": 125, "mean_from_the_stack_with_no_layer": 0.199}, "r2SCAN": {"vacuum_step_hafnia_less_silica_eV": -2.045, "slab_gap_eV": 3.908, "highest_filled_state_shares": {"O": 0.94, "Si": 0.01, "Hf": 0.05, "Zr": 0.01}, "lowest_empty_state_shares": {"O": 0.36, "Si": 0.0, "Hf": 0.14, "Zr": 0.5}, "threshold_shift_V": 0.544, "largest_force_left_eV_per_angstrom": 0.109, "dopants": {"Zr": {"effective_coordination_number": 5.02, "oxygen_bond_angstrom": 2.067, "share_of_its_oxygens_on_Si": 0.39, "share_of_its_oxygens_on_Hf": 0.58}}, "Si_O_Si_bridges": 41, "oxygens_on_one_Si": 14, "O_O_bonds": 0}, "structure_from_the_learned_potentials": {"cell_angstrom": [10.5, 10.5, 29.0], "elements": "O Si O O O O Si O O O Si O O O Si O O Si O Si O Si O O O Si O Si Si O Si Si O O O O Si O O O O O Si O O O O O Si Si Si Si O O O O O O O O Si O O Si Si Si O O Si O Si O O Hf O Hf Hf Hf Hf O Hf O Hf Hf O O Hf O Hf O Hf O Hf O O Hf O O O Hf O Hf O O O O O O O O O O Hf O O O O O O O O O O O Hf Hf Hf O Hf O O Hf O O O O Hf O Hf O Hf O O O O Zr O O O Zr Zr O O Zr Zr O Zr O Zr Zr O O O O O O O O", "tags": "010100001001101001000101011101000010001111011110110101011011111010010011112211221221121212112222111112212221122121222111122212211112121112222121111111111111111111111111", "positions_angstrom": [[2.121, 7.28, 5.093], [6.058, 9.175, 9.665], [10.264, 1.556, 7.828], [6.642, 3.674, 13.089], [2.691, 8.242, 7.583], [8.355, 8.876, 6.648], [4.831, 10.38, 5.977], [0.05, 10.174, 5.867], [7.945, 2.69, 11.109], [6.27, 8.581, 8.216], [0.687, 0.964, 6.605], [2.728, 7.84, 12.265], [1.494, 2.346, 9.691], [10.127, 7.461, 5.464], [10.237, 6.13, 11.86], [0.096, 8.623, 7.88], [5.405, 4.219, 6.243], [5.326, 5.562, 10.134], [1.073, 3.748, 7.433], [0.381, 2.865, 8.587], [3.674, 9.359, 5.398], [9.438, 3.314, 11.109], [3.021, 3.514, 5.57], [9.198, 6.851, 10.811], [0.8, 4.905, 5.109], [6.484, 3.155, 11.587], [5.754, 7.882, 15.272], [2.446, 6.008, 15.174], [0.868, 6.426, 5.677], [5.324, 2.002, 11.724], [1.425, 3.586, 5.858], [3.498, 0.993, 8.2], [4.831, 1.484, 5.503], [4.603, 10.494, 7.569], [6.066, 0.301, 9.897], [6.742, 6.724, 6.486], [9.913, 8.779, 6.418], [4.023, 2.496, 7.802], [3.55, 0.803, 9.788], [2.524, 2.043, 12.298], [7.416, 8.82, 10.477], [9.514, 4.661, 12.056], [6.857, 8.356, 6.73], [3.92, 5.785, 10.993], [1.284, 5.73, 11.567], [9.797, 3.64, 9.531], [6.501, 6.478, 10.81], [1.055, 6.288, 7.296], [2.756, 6.244, 12.077], [5.429, 6.432, 15.844], [1.317, 7.613, 8.186], [7.733, 7.45, 11.232], [0.813, 2.128, 5.455], [10.272, 7.205, 13.112], [2.126, 0.716, 7.347], [4.176, 10.357, 11.977], [1.37, 0.013, 11.083], [6.137, 9.443, 5.734], [9.372, 9.848, 13.969], [1.606, 7.678, 9.75], [4.84, 0.754, 10.825], [10.44, 2.211, 11.723], [2.916, 5.736, 13.644], [5.452, 5.758, 6.856], [9.129, 8.246, 13.733], [3.242, 7.932, 6.065], [4.287, 6.706, 6.25], [4.608, 8.633, 10.096], [4.372, 2.923, 6.258], [5.309, 5.519, 8.463], [1.386, 1.632, 11.203], [7.755, 6.951, 19.445], [9.804, 8.771, 18.169], [7.664, 5.223, 18.208], [2.496, 3.237, 21.886], [4.247, 4.651, 22.372], [2.442, 7.929, 19.764], [9.578, 2.921, 19.855], [4.246, 9.898, 22.385], [6.001, 5.763, 22.091], [6.076, 8.13, 19.82], [9.495, 3.233, 21.89], [0.746, 4.648, 22.372], [4.214, 0.244, 18.651], [2.889, 3.845, 17.933], [2.496, 0.511, 22.089], [9.555, 7.924, 19.957], [4.245, 8.524, 23.857], [9.417, 0.657, 15.573], [7.742, 3.276, 23.844], [2.586, 9.608, 15.82], [5.774, 5.216, 14.904], [9.497, 1.982, 23.473], [2.496, 8.485, 21.902], [4.243, 3.279, 23.842], [0.747, 9.897, 22.385], [7.78, 4.339, 20.153], [7.818, 1.767, 19.886], [4.298, 10.319, 16.662], [2.407, 2.983, 19.741], [2.332, 0.972, 15.065], [7.748, 4.649, 22.375], [0.746, 6.083, 23.902], [7.807, 9.506, 20.2], [4.247, 0.84, 23.902], [5.994, 3.239, 21.888], [5.994, 8.486, 21.902], [0.747, 4.159, 20.253], [4.132, 1.805, 19.987], [0.747, 0.839, 23.903], [0.749, 3.277, 23.842], [9.537, 6.006, 17.283], [2.497, 7.23, 23.481], [4.094, 2.916, 15.106], [7.752, 6.083, 23.905], [9.496, 0.506, 22.094], [5.998, 0.511, 22.091], [2.448, 6.55, 18.353], [8.492, 2.42, 15.119], [2.445, 9.28, 18.145], [0.72, 9.558, 20.204], [9.498, 5.761, 22.087], [9.495, 8.482, 21.9], [4.246, 6.084, 23.901], [5.977, 2.84, 19.799], [7.745, 9.896, 22.387], [5.997, 1.987, 23.472], [0.562, 9.884, 16.284], [4.106, 5.494, 18.417], [0.357, 2.338, 16.058], [1.436, 4.784, 15.651], [2.497, 1.987, 23.471], [4.244, 9.518, 20.244], [2.495, 5.763, 22.086], [4.441, 6.987, 19.824], [6.003, 9.325, 18.265], [0.734, 0.081, 18.442], [7.747, 0.838, 23.907], [9.498, 7.229, 23.481], [0.747, 8.524, 23.857], [5.998, 7.232, 23.482], [4.104, 4.363, 20.203], [7.742, 8.523, 23.858], [5.907, 4.12, 18.312], [7.679, 4.448, 16.25], [6.367, 3.306, 14.956], [5.908, 6.405, 17.441], [0.694, 6.986, 20.165], [3.914, 9.653, 14.347], [5.819, 9.866, 15.464], [2.725, 9.055, 10.763], [7.82, 7.864, 12.826], [5.832, 4.073, 10.458], [3.825, 1.164, 13.626], [2.408, 2.773, 16.208], [0.693, 1.691, 19.738], [10.403, 7.62, 16.604], [1.756, 7.507, 15.506], [7.622, 0.225, 18.481], [9.64, 3.963, 16.132], [9.451, 0.883, 17.812], [5.931, 1.369, 18.28], [9.01, 7.716, 15.274], [5.821, 1.12, 14.439], [7.661, 10.395, 16.297], [9.251, 3.682, 18.059], [3.797, 6.088, 16.142], [2.442, 1.344, 17.934]]}, "structure_after_r2SCAN": {"cell_angstrom": [10.5, 10.5, 29.0], "elements": "O Si O O O O Si O O O Si O O O Si O O Si O Si O Si O O O Si O Si Si O Si Si O O O O Si O O O O O Si O O O O O Si Si Si Si O O O O O O O O Si O O Si Si Si O O Si O Si O O Hf O Hf Hf Hf Hf O Hf O Hf Hf O O Hf O Hf O Hf O Hf O O Hf O O O Hf O Hf O O O O O O O O O O Hf O O O O O O O O O O O Hf Hf Hf O Hf O O Hf O O O O Hf O Hf O Hf O O O O Zr O O O Zr Zr O O Zr Zr O Zr O Zr Zr O O O O O O O O", "tags": "010100001001101001000101011101000010001111011110110101011011111010010011112211221221121212112222111112212221122121222111122212211112121112222121111111111111111111111111", "positions_angstrom": [[2.121, 7.28, 5.093], [6.012, 8.971, 9.713], [10.264, 1.556, 7.828], [6.708, 3.352, 13.034], [2.691, 8.242, 7.583], [8.355, 8.876, 6.648], [4.831, 10.38, 5.977], [0.05, 10.174, 5.867], [7.839, 2.449, 10.932], [6.27, 8.581, 8.216], [0.687, 0.964, 6.605], [2.61, 7.465, 12.25], [1.476, 2.284, 9.688], [10.127, 7.461, 5.464], [10.096, 5.778, 11.773], [0.096, 8.623, 7.88], [5.405, 4.219, 6.243], [5.201, 5.325, 10.097], [1.073, 3.748, 7.433], [0.381, 2.865, 8.587], [3.674, 9.359, 5.398], [9.336, 3.045, 11.029], [3.021, 3.514, 5.57], [9.021, 6.494, 10.769], [0.8, 4.905, 5.109], [6.418, 2.924, 11.515], [5.348, 7.256, 15.317], [2.158, 5.366, 15.028], [0.868, 6.426, 5.677], [5.244, 1.809, 11.759], [1.425, 3.586, 5.858], [3.498, 0.993, 8.2], [4.831, 1.484, 5.503], [4.603, 10.494, 7.569], [6.033, 0.074, 10.009], [6.742, 6.724, 6.486], [9.913, 8.779, 6.418], [4.023, 2.496, 7.802], [3.551, 0.779, 9.782], [2.36, 1.776, 12.294], [7.314, 8.515, 10.556], [9.415, 4.316, 12.069], [6.857, 8.356, 6.73], [3.758, 5.473, 10.891], [1.124, 5.431, 11.374], [9.758, 3.57, 9.527], [6.318, 6.193, 10.886], [1.055, 6.288, 7.296], [2.581, 5.88, 11.969], [5.074, 5.771, 15.83], [1.317, 7.613, 8.186], [7.584, 7.107, 11.25], [0.813, 2.128, 5.455], [10.162, 6.821, 13.041], [2.126, 0.716, 7.347], [4.095, 10.124, 11.932], [1.37, -0.204, 10.935], [6.137, 9.443, 5.734], [9.162, 9.311, 14.004], [1.562, 7.524, 9.742], [4.774, 0.586, 10.838], [10.305, 1.88, 11.574], [2.656, 5.227, 13.496], [5.452, 5.758, 6.856], [8.973, 7.719, 13.746], [3.242, 7.932, 6.065], [4.287, 6.706, 6.25], [4.558, 8.384, 10.079], [4.372, 2.923, 6.258], [5.309, 5.519, 8.463], [1.306, 1.41, 11.102], [7.388, 6.039, 19.371], [9.451, 7.992, 18.066], [7.293, 4.363, 18.151], [2.109, 2.218, 21.761], [3.86, 3.632, 22.246], [2.056, 7.056, 19.64], [9.197, 1.95, 19.692], [3.859, 8.88, 22.26], [5.614, 4.744, 21.966], [5.679, 7.207, 19.668], [9.108, 2.215, 21.765], [0.359, 3.63, 22.246], [3.848, -0.638, 18.568], [2.489, 3.05, 17.867], [2.109, -0.508, 21.964], [9.191, 7.015, 19.806], [3.858, 7.506, 23.732], [9.1, 0.028, 15.624], [7.355, 2.257, 23.719], [2.271, 8.982, 15.656], [5.463, 4.597, 14.856], [9.11, 0.964, 23.348], [2.109, 7.466, 21.776], [3.856, 2.26, 23.717], [0.36, 8.878, 22.26], [7.367, 3.387, 20.052], [7.42, 0.841, 19.822], [3.964, 9.609, 16.552], [2.031, 2.054, 19.626], [1.987, 0.365, 14.962], [7.361, 3.63, 22.25], [0.359, 5.064, 23.777], [7.418, 8.558, 20.086], [3.86, -0.179, 23.777], [5.606, 2.22, 21.762], [5.607, 7.468, 21.777], [0.355, 3.208, 20.123], [3.764, 0.883, 19.908], [0.36, -0.18, 23.778], [0.362, 2.259, 23.717], [9.292, 5.243, 17.242], [2.11, 6.211, 23.356], [3.708, 2.359, 15.032], [7.365, 5.064, 23.78], [9.109, -0.513, 21.969], [5.612, -0.507, 21.966], [2.069, 5.737, 18.183], [8.193, 1.783, 15.105], [2.112, 8.462, 18.032], [0.379, 8.606, 20.098], [9.111, 4.742, 21.962], [9.108, 7.464, 21.775], [3.859, 5.065, 23.776], [5.585, 1.973, 19.663], [7.358, 8.878, 22.262], [5.61, 0.968, 23.347], [0.272, 9.221, 16.248], [3.725, 4.656, 18.32], [0.023, 1.685, 16.074], [1.11, 4.164, 15.482], [2.11, 0.969, 23.346], [3.849, 8.575, 20.133], [2.108, 4.744, 21.961], [4.025, 6.068, 19.761], [5.598, 8.498, 18.199], [0.404, -0.768, 18.377], [7.36, -0.181, 23.782], [9.111, 6.21, 23.356], [0.36, 7.506, 23.732], [5.611, 6.213, 23.358], [3.764, 3.424, 20.076], [7.355, 7.504, 23.733], [5.547, 3.282, 18.153], [7.397, 3.865, 16.139], [6.192, 2.747, 14.799], [5.514, 5.664, 17.441], [0.31, 6.061, 19.999], [3.642, 9.152, 14.199], [5.471, 9.263, 15.289], [2.708, 8.782, 10.812], [7.645, 7.39, 12.865], [5.718, 3.826, 10.391], [3.518, 0.759, 13.61], [2.048, 2.118, 16.124], [0.346, 0.752, 19.735], [10.216, 6.837, 16.585], [1.512, 6.874, 15.389], [7.239, -0.647, 18.408], [9.353, 3.333, 16.072], [9.108, 0.148, 17.847], [5.563, 0.517, 18.193], [8.869, 7.048, 15.225], [5.523, 0.642, 14.43], [7.31, 9.7, 16.234], [8.835, 2.891, 17.969], [3.457, 5.354, 16.057], [2.076, 0.542, 17.886]]}, "run_times": ["melt and quench of 2 cells with the learned potential PET-MAD, 64 runs (168 atoms): 2,068 to 5,684 s each on 4 vCPUs (AMD EPYC, Intel Xeon).", "r²SCAN relaxation, 127 runs (168 atoms): 86 to 1,013 s each on 16 vCPUs (AMD EPYC, Intel Xeon).", "HSE06 single point, 4 runs (168 atoms): 453 to 601 s each on 16 vCPUs (AMD EPYC)."]}